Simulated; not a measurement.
{"formula": "Au7As", "space_group": "Fm-3m", "property": "electric field gradients and quadrupole couplings", "method": {"name": "r²SCAN", "program": "dft", "known_error": "These runs use's own PAW data, which differ from the ground state's."}, "notes": ["The gradients are for atoms at rest. Vzz is the tensor's principal value of largest size. A coupling is the size of eQVzz/h, for the isotope's tabulated quadrupole moment Q (Stone, IAEA, INDC(NDS)-0833, 2021). A site's number counts its element's sites in the structure's order.", "Spin–orbit coupling is left out, which can move the gradients at and beside Au. In our tests it moved some heavy elements' by next to nothing, and Bi's in Bi₂Se₃ by over half."], "values": {"sites": {"Au1": {"Vzz_1e21_V_per_m2": 0.0}, "Au2": {"Vzz_1e21_V_per_m2": 6.49, "asymmetry": 0.68, "Vzz_axis": "along ⟨110⟩ (towards a neighbouring As)", "isotope": "197Au", "quadrupole_coupling_size_MHz": 85.8, "highest_NQR_line_MHz": 46.1}, "As": {"Vzz_1e21_V_per_m2": 0.0}}}, "structure": {"cell": {"a": 8.282}, "sites": [["Au", "4a", 0, 0, 0], ["Au", "24d", 0, 0.25, 0.25], ["As", "4b", 0.5, 0.5, 0.5]], "relaxed_in": "r²SCAN", "starting_structure": "a calculated one from the Alexandria database"}, "ground_state": {"method": "r²SCAN", "program": "dft", "energy_above_hull_meV_per_atom": 130, "magnetic_order": "none"}, "notes_on_the_results": {"notes": ["By Löwdin's projections in the DFT code, Au2's d orbitals hold 9.75 electrons, and dxy + dx²−y² − (dxz + dyz)/2 − dz² is +0.03, with z along the axis of Vzz. These counts move charge from anions to cations, so they compare only between sites with like neighbours, and to about 0.03 electron. A positive imbalance makes Vzz more positive, but uneven p orbitals, which aren't counted, often outweigh it.", "The gradient at Au2 is less sure than the known error says. Those of linear gold(I) were 11 to 38% too small, and those of square-planar gold(III) up to 1.9 mm/s off, most of all where the measured one is near zero."]}, "run_times": {"this_property": ["r²SCAN single point with electric field gradients (8 atoms, 14×14×14 k-mesh): 48 s on 4 vCPUs (Intel Xeon).", "r²SCAN single point with electric field gradients on a coarser k-mesh as a check (8 atoms, 11×11×11 k-mesh): 11 s on 4 vCPUs (Intel Xeon).", "r²SCAN single point (8 atoms, 9×9×9 k-mesh): 15 s on 4 vCPUs (Intel Xeon).", "Together these used 4.9 vCPU-minutes."]}}